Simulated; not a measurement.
{"material": "amorphous SiO₂/largely crystalline HfO₂ with an oxide layer of V, at 10.9×10¹⁴ cations/cm²", "family": "thinner and thicker dipole layers between amorphous silica and largely crystalline hafnia", "design": {"dopant": "V", "codopant": null, "share": 50, "cations": 12}, "added_cations_1e14_per_cm2": {"V": 10.88}, "method": "Learned potentials made this structure. NEP89 quenched the two films, and PET-MAD relaxed them, and then, with every mass set to 25 u, melted the middle of the stack at 5000 K, held it at 3200 K for 4.5 ps, cooled it to 1400 K in 9 ps and then to 100 K, and relaxed it. r²SCAN at 500 eV (PAW, Γ point, dipole correction) then relaxed it for up to 12 steps, towards 0.12 eV/Å. Atoms tagged 0 stayed where the potentials put them, and those tagged 2 moved as one body. The undoped stacks' and crystalline oxides' values were calculated beforehand in the DFT code, with the same PAW files. A threshold shift is the vacuum step of a blank, which is the same stack with a layer of HfO₂, less this stack's. Each film's order is measured by the strongest Bragg peak of its outermost 12 cations, which is 1 in a perfect crystal. With only that many atoms, even a glass has a sizeable peak by chance. They are mostly atoms that are held during the melt, so either film can be less ordered nearer the layer. A cell counts only if a chain of bonds to oxygen joins the silica to the hafnia. By our own rule, a bond is within 1.25 times the sum of two covalent radii, or 3.1 Å for Ag, Cd, Hg, Tl, Pb, Bi and Po. This test wasn't applied to the blank's cells, or to those of the check against measurements. The blank's layer has as many cations as this one. What HSE06 adds to the blank is taken from a blank with eight.", "check_against_measurements": "At this dose the method failed its check. With La, Al and Y, mean shifts from the blank were 0.37 V off, where predicting no shift gives 0.29, though the three came out in the measured order. From the stack with no layer, which wasn't the check's zero, they were 0.20 V off. The measured values were interpolated or scaled from other doses, and the other elements and quantities are unchecked at this one. No measured shift was compared for V.", "limits": "There is no silicon channel, gate metal or fixed charge, and the layer was put at the interface by hand. The potentials have no explicit long-range electrostatics. PET-MAD's energies favour large dipoles more than r²SCAN's do, so it probably exaggerates differences between layers. The slab's free faces can set its gap. The melt's height is fixed by an assumed volume for each oxide, which the added thickness mostly repeats.", "zero_of_the_shifts": "The blank only adds HfO₂ to HfO₂, which should shift nothing, yet its vacuum step lies 0.41 ± 0.05 V from that of the stack with no layer, for an unknown cause. So the zero of these shifts is unsure by about that much, and those from the blank were mostly more negative than the measured ones.", "threshold_shift_of_all_cells_V": {"mean": -0.652, "standard_error": 0.079, "cells": 111, "mean_from_the_stack_with_no_layer": -0.259}, "r2SCAN": {"vacuum_step_hafnia_less_silica_eV": -1.241, "slab_gap_eV": 2.027, "highest_filled_state_shares": {"Si": 0.0, "O": 0.91, "Hf": 0.04, "V": 0.05}, "lowest_empty_state_shares": {"Si": 0.02, "O": 0.26, "Hf": 0.0, "V": 0.72}, "threshold_shift_V": -0.752, "largest_force_left_eV_per_angstrom": 0.098, "dopants": {"V": {"effective_coordination_number": 3.91, "oxygen_bond_angstrom": 1.724, "share_of_its_oxygens_on_Si": 0.19, "share_of_its_oxygens_on_Hf": 0.45}}, "strongest_Bragg_peak_of_the_outermost": {"Hf": 1.0, "Si": 0.65}, "fewest_bonds_to_cut_to_part_the_films": 6, "Si_O_Si_bridges": 42, "oxygens_on_one_Si": 12, "O_O_bonds": 0}, "structure_from_the_learned_potentials": {"cell_angstrom": [10.5, 10.5, 32.0], "elements": "Si Si Si O O Si O Si O O O O O Si O Si O Si O O O Si O O Si O O O O O Si Si Si O Si Si O Si O O O O Si O Si O O O O O Si Si O O O Si Si O O O Si O O Si O O O O O O O O O O Hf O Hf Hf Hf O O Hf O O O O O O Hf Hf O Hf Hf O O Hf Hf O O Hf Hf Hf O O O Hf O Hf O Hf Hf O O O O O Hf O O Hf O O O O O O O O O O Hf O O O O O Hf O O Hf O O O Hf V V O V O V O V V O O O O O O O O O O O O O O O V O O V O O O V V O V V O O O O O O", "tags": "011111111000010101011101111100100011001111100111110000000001000010010111211122221121122112212122121221212111221211121122111121211211222121222221111111111111111111111111111111111111111111", "positions_angstrom": [[6.223, 4.49, 6.717], [5.413, 4.386, 9.535], [8.87, 2.372, 11.036], [1.081, 3.373, 12.404], [8.7, 8.59, 12.142], [2.579, 5.382, 9.92], [1.165, 4.846, 9.366], [9.3, 7.264, 11.396], [9.098, 5.976, 12.366], [4.187, 0.811, 6.067], [7.568, 8.087, 6.168], [6.368, 3.982, 8.245], [7.666, 4.291, 5.969], [2.823, 6.615, 16.398], [9.73, 7.758, 7.65], [0.725, 1.869, 12.857], [4.166, 2.169, 8.261], [6.133, 3.2, 12.291], [9.373, 4.705, 7.904], [5.517, 1.735, 12.806], [4.188, 10.04, 12.727], [3.093, 0.037, 11.623], [4.89, 8.663, 6.522], [9.375, 6.907, 17.818], [7.168, 9.102, 12.019], [6.062, 5.724, 10.129], [8.402, 6.942, 10.093], [8.175, 7.111, 20.401], [3.679, 10.112, 8.36], [10.27, 10.38, 7.377], [7.493, 0.177, 9.502], [9.988, 9.17, 8.391], [6.169, 7.696, 6.977], [6.127, 0.39, 8.542], [6.788, 7.118, 9.986], [2.082, 4.552, 12.856], [9.416, 6.224, 5.62], [9.2, 7.764, 6.115], [9.656, 3.561, 10.286], [2.79, 5.1, 11.507], [4.033, 0.826, 10.542], [0.342, 7.526, 11.034], [1.592, 8.171, 10.209], [8.571, 9.499, 9.068], [10.389, 3.931, 8.916], [4.552, 2.821, 16.317], [8.298, 1.555, 9.734], [5.466, 3.362, 10.8], [2.557, 6.994, 9.686], [0.527, 1.795, 14.471], [9.216, 4.729, 6.274], [3.746, 9.859, 6.74], [6.428, 7.874, 8.601], [5.076, 3.48, 6.112], [2.205, 9.547, 6.2], [0.645, 10.102, 6.044], [0.906, 2.618, 6.374], [0.977, 9.071, 9.011], [0.717, 1.18, 5.572], [3.868, 4.752, 9.146], [3.995, 2.358, 6.641], [5.842, 6.102, 6.679], [2.51, 2.918, 6.248], [4.596, 0.791, 9.023], [1.961, 0.934, 12.333], [0.59, 2.769, 7.994], [10.373, 3.712, 5.698], [2.441, 9.176, 11.112], [10.183, 8.895, 5.349], [6.296, 7.939, 11.309], [5.796, 4.233, 13.478], [3.802, 6.528, 15.101], [9.82, 4.705, 24.829], [2.755, 7.998, 17.241], [7.958, 4.994, 21.058], [4.552, 0.803, 22.797], [1.071, 0.57, 25.122], [6.32, 8.479, 26.219], [2.816, 3.232, 26.221], [6.32, 9.953, 24.83], [3.007, 3.551, 20.814], [9.744, 2.231, 22.487], [6.319, 1.98, 24.636], [1.097, 0.842, 22.998], [2.792, 8.881, 21.053], [4.568, 1.936, 26.594], [1.07, 1.941, 26.594], [6.291, 7.155, 18.207], [2.831, 7.443, 22.557], [9.82, 3.234, 26.222], [2.821, 9.955, 24.836], [9.892, 7.249, 22.51], [6.317, 3.231, 26.221], [1.155, 6.074, 22.982], [1.07, 7.189, 26.595], [9.823, 8.483, 26.223], [4.602, 4.647, 15.098], [2.82, 1.983, 24.636], [9.364, 6.995, 14.962], [4.569, 0.569, 25.121], [4.567, 5.817, 25.115], [6.342, 2.331, 22.502], [6.323, 7.229, 24.632], [6.548, 1.29, 20.764], [8.066, 1.936, 26.592], [2.804, 2.229, 22.472], [7.009, 2.46, 18.462], [0.977, 10.008, 21.303], [8.071, 7.186, 26.588], [1.069, 5.822, 25.118], [6.417, 7.587, 22.512], [1.066, 4.383, 26.648], [9.185, 3.255, 20.296], [2.866, 6.135, 21.023], [4.523, 6.138, 23.04], [4.568, 4.377, 26.642], [1.286, 4.857, 20.998], [1.196, 9.626, 19.182], [9.826, 1.985, 24.638], [2.82, 8.481, 26.221], [6.104, 6.241, 21.104], [2.711, 0.795, 21.055], [6.912, 9.286, 21.235], [7.985, 0.805, 22.989], [8.068, 4.378, 26.644], [1.379, 4.521, 19.061], [9.822, 9.955, 24.834], [5.747, 0.385, 17.649], [6.286, 3.779, 21.091], [6.319, 4.702, 24.829], [4.59, 4.865, 21.371], [9.715, 0.665, 21.267], [4.571, 7.184, 26.588], [2.818, 7.232, 24.634], [9.83, 7.235, 24.635], [9.963, 5.677, 21.168], [8.068, 5.817, 25.117], [9.712, 2.886, 17.16], [2.816, 4.705, 24.833], [8.069, 0.567, 25.121], [4.572, 9.626, 26.646], [8.068, 9.627, 26.647], [1.072, 9.631, 26.651], [3.024, 3.745, 18.406], [10.301, 7.236, 16.411], [9.935, 5.681, 13.879], [4.877, 10.144, 19.982], [4.083, 10.06, 21.389], [4.409, 2.2, 19.106], [0.534, 2.068, 16.28], [6.101, 5.005, 16.569], [6.116, 5.431, 18.191], [5.822, 1.364, 19.191], [9.884, 1.506, 11.981], [7.573, 4.988, 18.931], [6.636, 9.593, 13.476], [6.416, 1.232, 15.173], [3.346, 5.19, 17.035], [0.385, 8.756, 16.447], [9.737, 8.828, 21.151], [4.646, 8.672, 22.554], [9.179, 1.026, 18.858], [4.221, 0.241, 15.092], [8.139, 3.414, 22.682], [8.03, 9.153, 18.68], [8.042, 6.138, 22.93], [6.993, 10.353, 11.011], [1.917, 2.791, 16.897], [5.144, 1.21, 16.249], [4.534, 3.357, 22.832], [4.727, 4.86, 19.144], [8.351, 9.843, 21.834], [9.547, 4.275, 14.474], [3.074, 4.032, 13.988], [1.196, 6.237, 16.19], [1.833, 9.605, 17.63], [8.798, 2.529, 18.697], [0.957, 3.308, 22.31], [7.976, 7.582, 18.784], [5.375, 0.302, 13.726], [3.036, 0.156, 17.561], [1.059, 8.563, 22.748], [7.713, 2.963, 12.003], [1.126, 5.76, 13.438], [0.619, 0.562, 16.911], [8.27, 8.662, 23.117]]}, "structure_after_r2SCAN": {"cell_angstrom": [10.5, 10.5, 32.0], "elements": "Si Si Si O O Si O Si O O O O O Si O Si O Si O O O Si O O Si O O O O O Si Si Si O Si Si O Si O O O O Si O Si O O O O O Si Si O O O Si Si O O O Si O O Si O O O O O O O O O O Hf O Hf Hf Hf O O Hf O O O O O O Hf Hf O Hf Hf O O Hf Hf O O Hf Hf Hf O O O Hf O Hf O Hf Hf O O O O O Hf O O Hf O O O O O O O O O O Hf O O O O O Hf O O Hf O O O Hf V V O V O V O V V O O O O O O O O O O O O O O O V O O V O O O V V O V V O O O O O O", "tags": "011111111000010101011101111100100011001111100111110000000001000010010111211122221121122112212122121221212111221211121122111121211211222121222221111111111111111111111111111111111111111111", "positions_angstrom": [[6.223, 4.49, 6.717], [5.428, 4.382, 9.524], [8.962, 2.307, 10.991], [1.448, 3.229, 12.213], [8.79, 8.578, 12.054], [2.62, 5.366, 9.843], [1.185, 4.813, 9.37], [9.355, 7.227, 11.327], [9.144, 5.95, 12.305], [4.187, 0.811, 6.067], [7.568, 8.087, 6.168], [6.368, 3.982, 8.245], [7.666, 4.291, 5.969], [3.37, 6.651, 16.288], [9.73, 7.758, 7.65], [0.918, 1.804, 12.734], [4.166, 2.169, 8.261], [6.23, 3.116, 12.216], [9.373, 4.705, 7.904], [5.508, 1.726, 12.774], [4.316, 9.915, 12.686], [3.206, -0.107, 11.596], [4.89, 8.663, 6.522], [9.991, 6.857, 17.637], [7.256, 9.096, 11.984], [6.046, 5.728, 10.134], [8.424, 6.906, 10.044], [8.823, 6.94, 20.154], [3.679, 10.112, 8.36], [10.27, 10.38, 7.377], [7.506, 0.184, 9.482], [9.988, 9.17, 8.391], [6.169, 7.696, 6.977], [6.127, 0.39, 8.542], [6.809, 7.103, 9.972], [2.314, 4.48, 12.756], [9.416, 6.224, 5.62], [9.2, 7.764, 6.115], [9.671, 3.569, 10.29], [2.935, 5.16, 11.424], [4.083, 0.782, 10.547], [0.405, 7.454, 10.971], [1.64, 8.117, 10.136], [8.571, 9.499, 9.068], [10.389, 3.931, 8.916], [4.881, 2.802, 16.332], [8.379, 1.526, 9.677], [5.537, 3.319, 10.747], [2.568, 6.958, 9.518], [0.766, 1.84, 14.349], [9.216, 4.729, 6.274], [3.746, 9.859, 6.74], [6.428, 7.874, 8.601], [5.076, 3.48, 6.112], [2.205, 9.547, 6.2], [0.645, 10.102, 6.044], [0.906, 2.618, 6.374], [0.977, 9.071, 9.011], [0.717, 1.18, 5.572], [3.896, 4.713, 9.074], [3.995, 2.358, 6.641], [5.842, 6.102, 6.679], [2.51, 2.918, 6.248], [4.596, 0.791, 9.023], [2.038, 0.715, 12.313], [0.59, 2.769, 7.994], [10.373, 3.712, 5.698], [2.584, 9.036, 11.039], [10.183, 8.895, 5.349], [6.364, 7.939, 11.296], [6.041, 4.215, 13.362], [4.325, 6.521, 14.981], [10.488, 4.552, 24.634], [3.334, 8.066, 17.079], [8.616, 4.866, 20.836], [5.203, 0.632, 22.593], [1.739, 0.417, 24.927], [6.988, 8.326, 26.024], [3.484, 3.079, 26.026], [6.988, 9.799, 24.634], [3.66, 3.402, 20.634], [10.394, 2.079, 22.298], [6.987, 1.827, 24.441], [1.762, 0.689, 22.804], [3.423, 8.726, 20.854], [5.236, 1.782, 26.399], [1.737, 1.787, 26.399], [6.924, 7.009, 17.972], [3.486, 7.289, 22.355], [10.487, 3.081, 26.026], [3.489, 9.802, 24.64], [10.559, 7.093, 22.329], [6.984, 3.078, 26.026], [1.819, 5.92, 22.789], [1.737, 7.035, 26.4], [10.49, 8.33, 26.028], [4.943, 4.603, 14.996], [3.488, 1.83, 24.44], [9.81, 7.001, 14.844], [5.237, 0.415, 24.926], [5.235, 5.664, 24.919], [7.014, 2.193, 22.313], [6.99, 7.076, 24.437], [7.219, 1.13, 20.587], [8.733, 1.783, 26.397], [3.459, 2.078, 22.274], [7.62, 2.27, 18.252], [1.627, 9.863, 21.15], [8.738, 7.032, 26.393], [1.736, 5.669, 24.923], [7.051, 7.419, 22.328], [1.733, 4.229, 26.452], [9.805, 3.118, 20.14], [3.52, 5.979, 20.83], [5.204, 5.994, 22.837], [5.236, 4.224, 26.447], [1.94, 4.699, 20.808], [1.802, 9.586, 18.994], [10.493, 1.832, 24.442], [3.488, 8.328, 26.026], [6.748, 6.112, 20.888], [3.362, 0.646, 20.856], [7.572, 9.097, 21.053], [8.641, 0.634, 22.794], [8.736, 4.225, 26.448], [1.998, 4.329, 18.885], [10.49, 9.802, 24.639], [6.243, 0.244, 17.459], [6.96, 3.644, 20.909], [6.986, 4.549, 24.634], [5.252, 4.708, 21.173], [10.365, 0.509, 21.077], [5.239, 7.03, 26.392], [3.486, 7.079, 24.439], [10.498, 7.081, 24.44], [10.621, 5.535, 20.979], [8.736, 5.664, 24.921], [10.242, 2.875, 17.02], [3.484, 4.552, 24.637], [8.737, 0.414, 24.926], [5.239, 9.472, 26.451], [8.736, 9.474, 26.452], [1.74, 9.478, 26.456], [3.66, 3.623, 18.187], [10.859, 7.256, 16.219], [10.05, 5.599, 13.766], [5.535, 9.981, 19.807], [4.727, 9.905, 21.207], [5.073, 2.072, 18.983], [1.021, 2.065, 16.124], [6.608, 4.841, 16.357], [6.737, 5.277, 17.968], [6.459, 1.196, 19.028], [10.042, 1.491, 11.9], [8.192, 4.783, 18.688], [6.772, 9.569, 13.462], [6.578, 1.199, 15.054], [3.866, 5.233, 16.963], [0.946, 8.774, 16.283], [10.384, 8.66, 20.963], [5.291, 8.523, 22.355], [9.855, 0.934, 18.664], [4.402, 0.195, 15.051], [8.798, 3.255, 22.516], [8.611, 9.078, 18.549], [8.693, 5.988, 22.715], [7.045, 10.367, 11.005], [2.388, 2.858, 16.638], [5.404, 1.126, 16.233], [5.197, 3.194, 22.633], [5.366, 4.711, 18.941], [9.007, 9.669, 21.658], [9.572, 4.227, 14.376], [3.348, 4.069, 13.899], [1.764, 6.284, 16.016], [2.414, 9.657, 17.454], [9.387, 2.419, 18.547], [1.609, 3.147, 22.115], [8.574, 7.498, 18.581], [5.482, 0.259, 13.668], [3.622, 0.252, 17.455], [1.71, 8.408, 22.576], [7.788, 2.792, 11.97], [1.231, 5.568, 13.334], [1.223, 0.555, 16.751], [8.928, 8.508, 22.949]]}, "notes_on_the_results": {"note": "This is one small cell. Its step scatters from cell to cell by 0.6 to 1.2 V, depending on the layer, so only the mean of many is a prediction. A state's shares are as the DFT code divides it among the atoms, and another division would give other shares. In 27 of the 111 cells in the mean, cutting 3 bonds or fewer would part the two films. The other 84 have a mean shift of −0.61 ± 0.08 V."}, "run_times": ["melt and quench of 2 cells with the learned potential PET-MAD, 64 runs (186 atoms): 2,496 to 8,073 s each on 4 vCPUs (AMD EPYC, Intel Xeon).", "r²SCAN relaxation, 127 runs (186 atoms): 136 to 1,476 s each on 16 vCPUs (AMD EPYC, Intel Xeon).", "HSE06 single point, 4 runs (186 atoms): 783 to 1,793 s each on 16 vCPUs (AMD EPYC, Intel Xeon)."]}